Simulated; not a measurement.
{"material": "amorphous SiO₂/largely crystalline HfO₂ with an oxide layer of 50% La and 50% Na", "family": "dipole layers between amorphous silica and largely crystalline hafnia", "design": {"dopant": "Na", "codopant": "La", "share": 50}, "added_cations_1e14_per_cm2": {"La": 3.63, "Na": 3.63}, "method": "Learned potentials made this structure. NEP89 quenched the two films, and PET-MAD relaxed them, and then, with every mass set to 25 u, melted the middle of the stack at 5000 K, held it at 3200 K for 4.5 ps, cooled it to 1400 K in 9 ps and then to 100 K, and relaxed it. r²SCAN at 500 eV (PAW, Γ point, dipole correction) then relaxed it for up to 12 steps, towards 0.12 eV/Å. Atoms tagged 0 stayed where the potentials put them, and those tagged 2 moved as one body. The undoped stacks' and crystalline oxides' values were calculated beforehand in the DFT code, with the same PAW files. A threshold shift is the vacuum step of a blank, which is the same stack with a layer of HfO₂, less this stack's.", "check_against_measurements": "This method missed its check: for six elements, differences between mean shifts were 0.32 V off, where 0.25 was allowed and predicting no change gives 0.44. That supports a large change's direction, and not its size. The other quantities are unchecked. No measured shift was compared for Na.", "limits": "There is no silicon channel, gate metal or fixed charge, and the layer was put at the interface by hand. The potentials have no explicit long-range electrostatics. PET-MAD's energies favour large dipoles more than r²SCAN's do, so it probably exaggerates differences between layers. The slab's free faces can set its gap. The melt's height is fixed by an assumed volume for each oxide, which the added thickness mostly repeats.", "note": "This is one small glass. Its step scatters from glass to glass by 0.6 to 1.2 V, depending on the layer, so only the mean of many is a prediction. A state's shares are as the DFT code divides it among the atoms, and another division would give other shares.", "zero_of_the_shifts": "The blank only adds HfO₂ to HfO₂, which should shift nothing, yet its vacuum step lies 0.26 ± 0.05 V from that of the stack with no layer, for an unknown cause. So the zero of these shifts is unsure by about that much, and those from the blank were mostly more negative than the measured ones.", "threshold_shift_of_all_cells_V": {"mean": -1.167, "standard_error": 0.083, "cells": 125, "mean_from_the_stack_with_no_layer": -0.897}, "r2SCAN": {"vacuum_step_hafnia_less_silica_eV": -0.543, "slab_gap_eV": 3.407, "highest_filled_state_shares": {"O": 0.92, "Si": 0.0, "Hf": 0.05, "La": 0.03, "Na": 0.0}, "lowest_empty_state_shares": {"O": 0.4, "Si": 0.0, "Hf": 0.52, "La": 0.08, "Na": 0.01}, "threshold_shift_V": -1.101, "largest_force_left_eV_per_angstrom": 1.096, "dopants": {"La": {"effective_coordination_number": 5.5, "oxygen_bond_angstrom": 2.374, "share_of_its_oxygens_on_Si": 0.12, "share_of_its_oxygens_on_Hf": 0.88}, "Na": {"effective_coordination_number": 4.37, "oxygen_bond_angstrom": 2.402, "share_of_its_oxygens_on_Si": 0.63, "share_of_its_oxygens_on_Hf": 0.47}}, "Si_O_Si_bridges": 46, "oxygens_on_one_Si": 6, "O_O_bonds": 0}, "structure_from_the_learned_potentials": {"cell_angstrom": [10.5, 10.5, 28.0], "elements": "O Si Si O O Si Si O O Si O O Si O O O O O Si O O O O O O O O O Si O O Si O O O Si Si O O O Si O O O Si O O Si O O Si Si Si O Si O O O O Si O O Si Si Si O Si Si O O O O O O Hf O Hf Hf O O O O Hf Hf O Hf O O O O O O Hf Hf O O Hf Hf O O Hf O O Hf Hf O O O O Hf Hf O O Hf O O Hf O O O O O Hf O O Hf O Hf O Hf O O O O Hf O O O Hf O O O O Hf La La La O O O O Na O Na O O Na La Na O", "tags": "0111010000010110100011110101010100000000111101111010001110010101110110011122112221212211122212112211221222211112112111221212121112222212112211211111111111111111", "positions_angstrom": [[0.079, 10.281, 7.442], [8.36, 4.097, 12.88], [7.038, 5.602, 10.565], [0.854, 3.778, 9.579], [1.404, 2.57, 7.238], [6.784, 3.03, 8.983], [5.028, 10.358, 6.806], [2.867, 2.865, 5.128], [10.083, 4.404, 7.461], [9.795, 4.608, 5.85], [2.537, 8.238, 8.21], [9.72, 4.269, 13.717], [1.362, 2.436, 5.616], [9.01, 8.282, 11.377], [4.344, 0.181, 10.744], [9.0, 10.304, 5.282], [7.564, 6.939, 9.782], [5.268, 10.115, 8.385], [1.043, 3.939, 8.038], [8.203, 4.44, 5.499], [8.637, 9.169, 8.932], [5.674, 6.041, 11.34], [0.182, 2.42, 11.51], [0.573, 9.091, 9.972], [4.459, 1.349, 6.502], [9.143, 0.26, 11.639], [0.972, 0.906, 5.226], [4.562, 8.102, 9.987], [0.024, 10.211, 5.804], [2.081, 6.036, 17.692], [4.045, 9.175, 6.273], [4.415, 1.838, 10.94], [6.815, 3.069, 7.282], [0.403, 8.743, 5.283], [2.076, 5.134, 7.643], [9.358, 0.05, 8.494], [3.682, 5.298, 7.865], [0.218, 3.483, 5.089], [10.279, 6.094, 5.4], [7.656, 1.917, 5.163], [4.349, 6.625, 10.573], [1.926, 4.505, 11.707], [8.247, 5.022, 11.467], [2.824, 2.262, 10.652], [0.621, 7.326, 6.023], [3.959, 5.528, 9.444], [7.06, 4.491, 13.713], [5.19, 9.591, 9.902], [6.659, 9.397, 10.55], [2.228, 7.192, 5.812], [10.204, 9.405, 11.426], [4.264, 2.882, 5.974], [7.805, 0.562, 6.028], [8.265, 0.832, 7.573], [9.242, 1.798, 10.888], [5.437, 2.392, 9.752], [6.738, 4.626, 9.323], [6.435, 10.212, 6.024], [4.238, 3.925, 7.231], [1.67, 6.122, 11.523], [4.31, 6.599, 7.111], [1.159, 6.608, 9.995], [3.308, 7.849, 6.821], [1.494, 3.152, 10.941], [1.104, 7.914, 8.946], [9.984, 1.05, 9.561], [7.058, 3.302, 5.711], [7.924, 8.469, 10.195], [3.192, 6.716, 11.69], [5.545, 3.432, 5.094], [0.199, 7.421, 7.607], [8.064, 2.474, 9.826], [10.212, 7.225, 19.042], [4.518, 5.669, 16.934], [4.182, 3.814, 21.385], [0.3, 3.816, 22.859], [3.309, 7.311, 16.57], [0.624, 5.599, 14.563], [5.598, 5.568, 20.902], [3.068, 5.563, 21.097], [2.742, 0.312, 22.908], [9.318, 0.138, 14.616], [6.846, 2.063, 22.485], [0.699, 5.358, 18.95], [8.319, 5.564, 21.097], [6.847, 9.062, 22.485], [7.018, 1.673, 15.104], [2.008, 7.088, 15.051], [4.337, 4.078, 18.996], [7.991, 7.312, 22.909], [5.551, 3.816, 22.857], [5.595, 2.066, 20.9], [3.34, 0.155, 17.448], [1.597, 9.061, 22.487], [1.583, 4.288, 15.686], [7.111, 5.106, 17.593], [1.597, 5.562, 22.488], [4.184, 7.314, 21.386], [4.61, 8.919, 17.111], [3.335, 2.049, 16.729], [1.597, 2.063, 22.485], [0.301, 0.316, 22.859], [4.331, 3.774, 15.145], [9.434, 3.814, 21.385], [9.433, 7.315, 21.385], [0.3, 7.318, 22.861], [0.346, 2.067, 20.902], [1.701, 3.596, 18.544], [9.724, 0.304, 19.251], [0.513, 9.284, 18.694], [5.53, 5.701, 18.777], [3.069, 9.062, 21.097], [9.857, 2.151, 17.034], [0.28, 2.136, 18.719], [7.992, 0.312, 22.908], [2.113, 1.497, 13.94], [5.621, 9.101, 15.135], [9.753, 3.956, 19.237], [2.742, 7.31, 22.91], [3.068, 2.065, 21.096], [4.301, 7.291, 19.27], [8.318, 9.064, 21.097], [3.842, 1.91, 14.498], [2.743, 3.813, 22.911], [9.839, 6.787, 15.399], [9.432, 0.314, 21.384], [6.548, 9.778, 13.486], [7.83, 0.727, 13.569], [4.636, 7.467, 14.9], [4.182, 0.314, 21.384], [5.55, 0.318, 22.858], [0.348, 5.568, 20.903], [8.319, 2.065, 21.095], [5.55, 7.317, 22.861], [5.73, 9.037, 18.859], [0.347, 9.067, 20.901], [2.031, 8.96, 17.147], [0.706, 6.512, 12.695], [6.847, 5.562, 22.487], [5.597, 9.067, 20.902], [6.909, 0.009, 18.619], [9.854, 9.157, 17.125], [7.993, 3.812, 22.91], [3.119, 4.079, 17.109], [8.278, 0.464, 17.006], [6.522, 3.863, 15.819], [0.452, 8.926, 15.002], [1.609, 0.557, 18.46], [4.278, 0.121, 15.314], [4.703, 2.082, 12.498], [6.886, 7.394, 18.927], [0.333, 2.378, 14.971], [4.21, 0.05, 19.187], [2.478, 0.064, 12.24], [7.209, 8.802, 16.237], [8.317, 2.484, 12.31], [4.676, 5.618, 13.625], [8.408, 7.099, 17.274], [9.571, 5.634, 9.367], [0.713, 9.374, 12.616]]}, "structure_after_r2SCAN": {"cell_angstrom": [10.5, 10.5, 28.0], "elements": "O Si Si O O Si Si O O Si O O Si O O O O O Si O O O O O O O O O Si O O Si O O O Si Si O O O Si O O O Si O O Si O O Si Si Si O Si O O O O Si O O Si Si Si O Si Si O O O O O O Hf O Hf Hf O O O O Hf Hf O Hf O O O O O O Hf Hf O O Hf Hf O O Hf O O Hf Hf O O O O Hf Hf O O Hf O O Hf O O O O O Hf O O Hf O Hf O Hf O O O O Hf O O O Hf O O O O Hf La La La O O O O Na O Na O O Na La Na O", "tags": "0111010000010110100011110101010100000000111101111010001110010101110110011122112221212211122212112211221222211112112111221212121112222212112211211111111111111111", "positions_angstrom": [[0.079, 10.281, 7.442], [8.229, 4.074, 12.787], [6.923, 5.655, 10.518], [0.96, 3.715, 9.604], [1.404, 2.57, 7.238], [6.82, 3.084, 8.939], [5.028, 10.358, 6.806], [2.867, 2.865, 5.128], [10.083, 4.404, 7.461], [9.795, 4.608, 5.85], [2.537, 8.238, 8.21], [9.671, 4.275, 13.449], [1.362, 2.436, 5.616], [9.015, 8.369, 11.348], [4.313, 0.199, 10.687], [9.0, 10.304, 5.282], [7.518, 6.971, 9.774], [5.268, 10.115, 8.385], [1.043, 3.939, 8.038], [8.203, 4.44, 5.499], [8.655, 9.149, 8.886], [5.586, 6.076, 11.347], [0.086, 2.485, 11.479], [0.574, 9.139, 9.911], [4.459, 1.349, 6.502], [8.974, 0.319, 11.446], [0.972, 0.906, 5.226], [4.568, 8.119, 9.955], [0.024, 10.211, 5.804], [1.762, 6.102, 17.236], [4.045, 9.175, 6.273], [4.452, 1.87, 10.771], [6.815, 3.069, 7.282], [0.403, 8.743, 5.283], [2.076, 5.134, 7.643], [9.358, 0.05, 8.494], [3.682, 5.298, 7.865], [0.218, 3.483, 5.089], [10.279, 6.094, 5.4], [7.656, 1.917, 5.163], [4.272, 6.67, 10.562], [1.757, 4.675, 11.724], [8.087, 5.062, 11.455], [2.99, 2.474, 10.391], [0.621, 7.326, 6.023], [3.926, 5.555, 9.445], [7.044, 4.406, 13.8], [5.184, 9.602, 9.887], [6.679, 9.453, 10.465], [2.228, 7.192, 5.812], [10.157, 9.559, 11.286], [4.264, 2.882, 5.974], [7.805, 0.562, 6.028], [8.265, 0.832, 7.573], [9.235, 1.883, 10.788], [5.571, 2.287, 9.636], [6.621, 4.668, 9.29], [6.435, 10.212, 6.024], [4.238, 3.925, 7.231], [1.57, 6.248, 11.437], [4.31, 6.599, 7.111], [1.087, 6.636, 9.91], [3.308, 7.849, 6.821], [1.607, 3.094, 11.188], [1.079, 7.94, 8.903], [10.011, 1.066, 9.52], [7.058, 3.302, 5.711], [7.923, 8.484, 10.157], [3.079, 6.864, 11.621], [5.545, 3.432, 5.094], [0.199, 7.421, 7.607], [8.193, 2.671, 9.702], [9.793, 7.394, 18.542], [4.185, 5.84, 16.488], [3.769, 4.025, 20.846], [-0.113, 4.028, 22.32], [3.034, 7.495, 16.278], [0.518, 5.591, 14.246], [5.184, 5.78, 20.363], [2.654, 5.775, 20.558], [2.328, 0.524, 22.368], [8.907, 0.11, 14.23], [6.432, 2.274, 21.946], [0.301, 5.544, 18.419], [7.906, 5.775, 20.558], [6.433, 9.274, 21.946], [6.391, 1.305, 14.754], [1.777, 7.171, 14.761], [3.971, 4.24, 18.555], [7.578, 7.524, 22.37], [5.138, 4.028, 22.318], [5.181, 2.278, 20.36], [2.838, 0.37, 17.009], [1.184, 9.273, 21.948], [1.577, 4.204, 15.131], [6.76, 5.204, 17.262], [1.183, 5.774, 21.948], [3.77, 7.525, 20.847], [4.143, 9.318, 16.593], [3.038, 2.149, 16.187], [1.183, 2.274, 21.946], [-0.113, 0.528, 22.319], [4.47, 3.784, 14.941], [9.02, 4.025, 20.846], [9.019, 7.527, 20.846], [-0.114, 7.53, 22.322], [-0.068, 2.279, 20.362], [1.244, 3.712, 17.969], [9.278, 0.489, 18.702], [0.085, 9.439, 18.212], [5.164, 5.918, 18.299], [2.656, 9.274, 20.558], [9.169, 2.463, 16.496], [-0.272, 2.368, 18.158], [7.578, 0.524, 22.369], [2.154, 2.36, 12.793], [5.171, 9.398, 14.695], [9.319, 4.182, 18.703], [2.328, 7.522, 22.37], [2.655, 2.277, 20.557], [3.868, 7.535, 18.62], [7.905, 9.276, 20.558], [3.65, 2.216, 14.021], [2.329, 4.024, 22.372], [9.669, 6.624, 15.227], [9.019, 0.526, 20.845], [6.282, 9.606, 13.057], [7.434, 0.658, 13.158], [4.324, 7.7, 14.574], [3.768, 0.526, 20.845], [5.136, 0.529, 22.319], [-0.066, 5.78, 20.364], [7.905, 2.276, 20.556], [5.136, 7.528, 22.321], [5.36, 9.302, 18.285], [-0.067, 9.278, 20.362], [1.604, 9.054, 16.806], [0.522, 6.746, 12.515], [6.434, 5.774, 21.948], [5.184, 9.278, 20.363], [6.393, 0.392, 18.114], [9.441, 9.183, 16.649], [7.579, 4.024, 22.37], [2.877, 4.192, 16.733], [7.928, 0.426, 16.544], [6.569, 3.498, 15.838], [0.126, 8.807, 14.625], [1.051, 0.793, 17.795], [3.564, 0.235, 14.411], [4.888, 2.128, 12.305], [6.467, 7.603, 18.465], [0.125, 2.384, 14.306], [3.737, 0.267, 18.704], [2.709, -0.152, 12.269], [6.64, 8.928, 16.012], [8.161, 2.506, 12.186], [4.893, 5.705, 13.73], [7.968, 7.18, 16.788], [9.63, 5.308, 9.644], [0.653, 9.709, 12.488]]}, "run_times": ["melt and quench of 2 cells with the learned potential PET-MAD, 64 runs (160 atoms): 2,275 to 6,032 s each on 4 vCPUs (AMD EPYC, Intel Xeon).", "r²SCAN relaxation, 125 runs (160 atoms): 146 to 963 s each on 16 vCPUs (AMD EPYC, Intel Xeon).", "HSE06 single point, 4 runs (160 atoms): 442 to 851 s each on 16 vCPUs (AMD EPYC, Intel Xeon)."]}